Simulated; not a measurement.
{"formula": "SnTaNbO6", "space_group": "P-31c", "property": "relaxed structure and formation energy", "method": {"name": "r²SCAN", "program": "dft", "known_error": "On oxides and halides in our tests, it missed measured formation enthalpies by 0.07 eV per atom and volumes by 1% on average. Its competing phases and elements may have used any of our builds. Put on one zero, their energies agreed within 0.13 meV per atom in nine of ten, but about one magnetic run in fifty ended in another state."}, "notes": ["A learned potential took the relaxation's first steps, and DFT finished it. No distortion of lower symmetry was looked for, except any that an order of spins or orbitals brings, so the crystal may be unstable against one.", "The values with spin–orbit coupling rest on a further run, with no atom moved. All the others leave it out.", "The hull is built from a list of measured and predicted phases of these elements, in the same method. Most of those were relaxed by a learned potential and then loosely by DFT, which in a few left the potential's cell as it was.", "In our tests the cohesive energies of 22 transition metals missed by 0.4 eV per atom on average, and a compound carries its elements' errors in proportion.", "Our list of phases has no other structure of this formula, so none was compared.", "The gap in r²SCAN is typically 20 to 30% too narrow, by our tests."], "values": {"formation_energy_eV_per_atom": -2.569, "energy_above_hull_meV_per_atom": 96, "cohesive_energy_eV_per_atom": 6.42, "band_gap_eV": 1.68, "gap_is_direct": false, "least_direct_gap_eV": 2.01, "density_g_per_cm3": 6.44, "volume_Å3_per_atom": 14.01, "magnetic_order": "none", "formation_energy_with_spin_orbit_eV_per_atom": -2.564, "band_gap_with_spin_orbit_eV": 1.67, "least_direct_gap_with_spin_orbit_eV": 2.0, "dimensions_of_bonding": 3, "is_polar": false, "nearest_neighbours_Å": {"Nb–O": 1.99, "Ta–O": 1.99, "Sn–O": 2.5}, "neighbours": {"Sn": "6 O at 2.50 Å [SnO₆ octahedron]", "Ta": "6 O at 1.99 Å [TaO₆ octahedron, angles 79 to 96°]", "Nb": "6 O at 1.99 Å [NbO₆ octahedron, angles 79 to 96°]", "O": "1 Ta at 1.99 Å, 1 Nb at 1.99 Å (Ta–O–Nb 101°) and 1 Sn at 2.50 Å"}, "shortest_distances_of_other_pairs_Å": {"Ta–Nb": 3.07}, "lowest_mixture_of_other_formulas": [{"formula": "SnNb2O6", "space_group": "C2/c", "share_of_atoms": 0.5, "formation_energy_eV_per_atom": -2.587, "structure_is_from": "the Materials Project"}, {"formula": "SnTa2O6", "space_group": "C2/c", "share_of_atoms": 0.5, "formation_energy_eV_per_atom": -2.743, "structure_is_from": "the Materials Project"}], "energy_above_that_mixture_meV_per_atom": 96}, "structure": {"cell": {"a": 5.313, "c": 10.316}, "sites": [["Sn", "2b", 0, 0, 0], ["Ta", "2c", "1/3", "2/3", 0.25], ["Nb", "2d", "2/3", "1/3", 0.25], ["O", "12i", 0.0005, 0.3788, 0.1441]], "relaxed_in": "r²SCAN", "before_relaxation": {"source": "a calculated one from the Alexandria database", "space_group": "P-31c", "cell": {"a": 5.366, "c": 10.484}, "sites": [["Sn", "2b", 0, 0, 0], ["Ta", "2c", "1/3", "2/3", 0.25], ["Nb", "2d", "2/3", "1/3", 0.25], ["O", "12i", 0.0022, 0.3778, 0.1445]]}}, "notes_on_the_results": {"notes": ["Through its 6 O, Sn shares corners with 6 Ta and 6 Nb. Through its 6 O, Ta shares edges with 3 Nb, and corners with 6 Sn. Through its 6 O, Nb shares edges with 3 Ta, and corners with 6 Sn.", "The formation energy is relative to grey Sn, bcc Ta, bcc Nb and O₂ molecules.", "No moments survive from a start with parallel spins.", "The band gap is indirect, from Γ to M. The least direct gap lies at Γ."]}, "run_times": {"relaxation_and_ground_state": ["The learned potential PET-MAD, first guess at the structure, which DFT may not use (18 atoms): 11 s on 4 vCPUs (AMD EPYC).", "r²SCAN single point, 2 runs (18 atoms): 7 s (32 k-points) and 12 s (48 k-points, spin-polarised) on 4 vCPUs (AMD EPYC).", "r²SCAN relaxation, 2 runs (18 atoms, 48 k-points, 5 steps): 11 to 12 s each on 4 vCPUs (AMD EPYC).", "r²SCAN relaxation (18 atoms, 196 k-points, 2 steps): 9 s on 16 vCPUs (AMD EPYC).", "r²SCAN single point with band energies, 2 runs (18 atoms, 48 k-points): 9 s (bands at 9 k-points) and 14 s (bands at 36 k-points) on 4 vCPUs (AMD EPYC).", "r²SCAN+SOC single point with band energies (18 atoms, 32 k-points, bands at 9 k-points): 10 s on 16 vCPUs (AMD EPYC).", "Together these used 10 vCPU-minutes."]}}